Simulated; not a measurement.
{"formula": "Cr3Rh5", "space_group": "Amm2", "property": "magnetic ground state among collinear orders", "method": {"name": "r²SCAN", "program": "dft", "known_error": "On metals of V to Ni other than oxides and halides in our tests, it told rightly whether a magnet has a net moment or is an antiferromagnet in 82 of 96, made strong magnets' net moments 14% too large on average, and gave moments to 13 of 22 that have no magnetic order. Its competing phases and elements may have used any of our builds. Put on one zero, their energies agreed within 0.13 meV per atom in nine of ten, but about one magnetic run in fifty ended in another state."}, "notes": ["The moments are spins alone, and a site's is that within a sphere whose radius is about 0.4 of its atom's shortest bond.", "A label such as Cr1 counts that element's sites, in the structure's order.", "The polarisation is averaged over about 0.1 eV.", "Moments that are too large can reverse the polarisation's sign, as they do in iron.", "r²SCAN puts the magnetic metals Cr, Fe and Co too low in energy beside many of their compounds, so one that has been made can seem unstable, most of all where that element is among its competing phases.", "In our tests r²SCAN made most magnetic metals' net moments too large, a few by over half. A weak moment can be several times too large, and even a large one may not be real.", "r²SCAN's large moments on Cr made several metals' volumes over 5% too large in our tests."], "caution": "Some of these results are doubtful; see the notes after them.", "structure": {"cell": {"a": 4.315, "b": 5.407, "c": 9.286}, "sites": [["Cr", "2a", 0, 0, -0.0051], ["Cr", "2a", 0, 0, 0.5], ["Cr", "2b", 0.5, 0, 0.1703], ["Rh", "2b", 0.5, 0, 0.6669], ["Rh", "4d", 0, 0.25, 0.2462], ["Rh", "4e", 0.5, 0.248, 0.418]], "relaxed_in": "r²SCAN", "starting_structure": "a calculated one, made by putting other elements into a structure from the Materials Project or the Crystallography Open Database and relaxing it with the learned potential PET-OMat"}, "values": {"magnetic_order": "ferrimagnetic", "kind_of_order_is_decided_in_this_method": true, "net_moment_μB_per_formula_unit": 1.77, "magnetisation_T": 0.19, "site_moments_μB": {"Cr1": -2.8, "Cr2": 2.73, "Cr3": 2.77, "Rh1": -0.42, "Rh2": -0.21, "Rh3": -0.14}, "spin_polarisation_at_fermi_level_percent": 10, "list_of_orders": [{"order": "the ground state's order (spins opposed in all of the Cr1–Cr2 pairs at 2.75 Å, all of the Cr1–Cr3 pairs at 2.76 Å, none of the Cr2–Cr3 pairs at 3.68 Å and all of the Cr1–Cr2 pairs at 4.54 Å)", "energy_meV_per_magnetic_atom": -239}, {"order": "spins opposed in all of the Cr1–Cr2 pairs at 2.75 Å, half of the Cr1–Cr3 pairs at 2.76 Å, half of the Cr2–Cr3 pairs at 3.68 Å and all of the Cr1–Cr2 pairs at 4.54 Å", "energy_meV_per_magnetic_atom": -223}, {"order": "spins opposed in all of the Cr1–Cr2 pairs at 2.75 Å, all of the Cr1–Cr3 pairs at 2.76 Å, all of the Cr2–Cr3 pairs at 3.68 Å and none of the Cr1–Cr2 pairs at 4.54 Å", "energy_meV_per_magnetic_atom": -132}, {"order": "parallel spins on Cr1, Cr2 and Cr3 with Rh1 opposed", "energy_meV_per_magnetic_atom": 0}]}, "ground_state": {"method": "r²SCAN", "program": "dft", "energy_above_hull_meV_per_atom": 5}, "notes_on_the_results": {"notes": ["By their coarse meshes of k-points, the list's energies can be several meV off.", "Spins are opposed in all of the Cr1–Cr3 pairs at 2.70 Å and in all of the Cr1–Cr2 pairs at 2.70 Å.", "This is the lowest state found from 20 collinear starts. The list's distances and energies, per Cr, are from rougher runs with fewer k-points, on the structure relaxed from parallel spins. With the two compared states relaxed and with the full k-points, this state lies 261 meV per Cr below the state whose large Cr spins are parallel. The list leaves out further states, from −125 up."]}}